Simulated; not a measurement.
{"formula": "CaRh2Zn3", "space_group": "P6/mmm", "property": "optical response and colour of a metal", "method": {"name": "r²SCAN", "program": "dft", "known_error": "In our tests on 21 metals, its reflectance near 633 nm missed the measured one by 4 percentage points in the median, but by 19 to 28 in copper, TiN and AuAl₂, and in an earlier test by 38 in VN."}, "notes": ["The spectrum is that of independent particles, without local fields or spin–orbit coupling. The free electrons' damping isn't calculated, but taken as 0.1 eV. The transitions between bands are smeared by 0.1 eV, and their lifetimes, which would smooth peaks and dips, are left out.", "A reflectance is a flat surface's at normal incidence, and the colour is that of its mirror reflection in daylight. They and ε are means over polarisations. The film is free-standing and has that mean ε, and the sunlight is AM1.5G. The sphere is far smaller than the wavelength, and a value for a range is a mean over photon energy.", "The lowest plasmon is taken as the first energy at which ε₁ rises through zero with an ε₂ under 2, or under 5 if that zero is sharp. The strongest peak of energy loss can lie far higher. Over 8 eV ε₁ often grazes zero, so the plasmon can be many eV wide, and another zero could have counted. Its energy hasn't been tested against measurement."], "caution": "The crystal's structure or ground state is in some doubt; see the notes after the results.", "values": {"unscreened_plasma_energy_of_free_electrons_eV": 3.88, "least_unscreened_plasma_energy_over_polarisations_eV": 2.49, "polarisation_of_plasmon_and_onset": "along c", "lowest_plasmon_eV": 12.72, "interband_onset_eV": null, "reflectance_percent": {"450 nm": 46, "550 nm": 54, "633 nm": 59, "650 nm": 60}, "permittivity_at_633_nm": {"ε1": -4.8, "ε2": 15}, "interband_ε2": {"0.5 eV": 57, "0.75 eV": 40, "1 eV": 28, "1.25 eV": 23, "1.5 eV": 23, "2 eV": 14, "3 eV": 9.9, "5 eV": 5.6}, "plasmonic_quality_−ε1/ε2_at_633_nm": 0.32, "colour_CIELAB": {"L*": 78, "a*": 2, "b*": 9, "C*": 9}, "sunlight_absorbed_by_an_opaque_piece_percent": 39, "daylight_through_a_10_nm_film_percent": 34, "width_of_hyperbolic_range_eV": 0.0, "absorption_of_a_small_sphere_in_water_um2_per_um3": {"400 to 700 nm": 24, "700 to 1350 nm": 3.9}, "mean_interband_ε2_from_800_to_2500_nm": 31}, "structure": {"cell": {"a": 9.319, "c": 4.044}, "sites": [["Ca", "1a", 0, 0, 0], ["Ca", "2d", "1/3", "2/3", 0.5], ["Rh", "6l", 0.1862, 0.3724, 0], ["Zn", "3f", 0.5, 0, 0], ["Zn", "6k", 0.2949, 0, 0.5]], "relaxed_in": "r²SCAN", "starting_structure": "a guess, made by putting other elements into another crystal's structure, and relaxing or resizing it with learned potentials"}, "ground_state": {"method": "r²SCAN", "program": "dft", "energy_above_hull_meV_per_atom": 0, "magnetic_order": "none"}, "notes_on_the_results": {"notes": ["The free electrons' plasma energy is 3.88 eV (2.5 across c and 5.7 along c). The plasmon is given for light polarised along c, where the crystal conducts best. That polarisation's ε₁ first rises through zero at 6.85 eV, but with an ε₂ of 2.2 that is too damped to count as a plasmon. With such a loss a zero counts only if its width is under a fifth of its energy, and this one's width is 1.84 eV. The lowest zero that is sharp, or has little loss, is the plasmon at 12.72 eV.", "For light polarised along c, the ε₂ of the transitions between bands is already over 1 at 0.3 eV, the lowest energy that is looked at, so no onset is given. A clear window, in which it stays under 1 just above the plasmon, is looked for only where the plasmon lies under 5 eV.", "At 633 nm, depending on the polarisation, it reflects 57% across c and 63% along c, a contrast of 7 points by the unrounded values.", "The absorption of a small sphere of it in water has no strong, clear peak between 0.5 and 5 eV, but rises to 79 μm² per μm³ by 5 eV. The sphere's plasmon needs ε₁ near −3.5 and a small ε₂.", "From 0.64 eV to 1.56 eV, ε₁ is negative for one polarisation and positive for another, and that is the widest of several such stretches. But to count as hyperbolic it has to be larger in size than ε₂ in both, and no such range is 0.05 eV wide. Within that stretch it comes nearest at 0.88 eV, where ε is 12 + 30i across c and −79 + 36i along c.", "The remaining notes are on the crystal's structure and ground state.", "Learned potentials relaxed some other structures of this formula and put them higher, and DFT didn't calculate them, so one may still be lower."]}, "run_times": {"this_property": ["r²SCAN single point with independent-particle optics (18 atoms, 275 k-points, 258 bands, k·p interpolation between the k-points): 4.7 min on 4 vCPUs (Intel Xeon)."]}}